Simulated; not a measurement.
{"formula": "MgZr3Ni8", "space_group": "R3m", "property": "relaxed structure and formation energy", "method": {"name": "r²SCAN", "program": "dft", "known_error": "On alloys and other crystals with few anions or none in our tests, it missed measured formation enthalpies by 0.05 eV per atom and volumes by 1.5% on average. Its competing phases and elements may have used any of our builds. Put on one zero, their energies agreed within 0.13 meV per atom in nine of ten, but about one magnetic run in fifty ended in another state."}, "notes": ["A learned potential took the relaxation's first steps, and DFT finished it. No distortion of lower symmetry was looked for, except any that an order of spins or orbitals brings, so the crystal may be unstable against one.", "The hull is built from a list of measured and predicted phases of these elements, in the same method. Most of those were relaxed by a learned potential and then loosely by DFT, which in a few left the potential's cell as it was.", "In our tests the cohesive energies of 22 transition metals missed by 0.4 eV per atom on average, and a compound carries its elements' errors in proportion.", "The states at the Fermi level are averaged over about 0.1 eV.", "A label such as Zr1 counts that element's sites, in the structure's order.", "The formation energy is relative to hcp Mg, ω-Zr (lower in r²SCAN than its usual form) and ferromagnetic fcc Ni.", "Our list of phases has no other structure of this formula, so none was compared."], "values": {"formation_energy_eV_per_atom": -0.398, "energy_above_hull_meV_per_atom": 17, "cohesive_energy_eV_per_atom": 5.06, "band_gap_eV": 0.0, "states_at_fermi_level_per_eV_per_atom": 0.67, "unenhanced_sommerfeld_coefficient_mJ_per_K2_per_mol_of_atoms": 1.58, "density_g_per_cm3": 7.89, "volume_Å3_per_atom": 13.46, "magnetic_order": "none", "dimensions_of_bonding": 3, "is_polar": true, "nearest_neighbours_Å": {"Ni–Ni": 2.4, "Zr–Ni": 2.76, "Mg–Ni": 2.79}, "neighbours": {"Mg": "12 Ni (3 at 2.79, 3 at 2.82 and 6 at 2.90 Å) and 4 Zr (3 at 2.90 and 1 at 2.92 Å)", "Zr1": "12 Ni (6 at 2.76, 3 at 2.87 and 3 at 2.96 Å), 1 Mg at 2.92 Å and 3 Zr at 3.06 Å", "Zr2": "12 Ni (6 at 2.79, 3 at 2.86 and 3 at 2.91 Å) and 4 Zr (1 at 3.02 and 3 at 3.06 Å)", "Zr3": "12 Ni (3 at 2.76, 3 at 2.82 and 6 at 2.92 Å), 3 Mg at 2.90 Å and 1 Zr at 3.02 Å", "Ni1": "6 Ni (3 at 2.42 and 3 at 2.45 Å), 3 Zr at 2.82 Å and 3 Mg at 2.82 Å [icosahedron]", "Ni2": "6 Ni (3 at 2.41 and 3 at 2.43 Å) and 6 Zr (3 at 2.86 and 3 at 2.87 Å) [icosahedron]", "Ni3": "6 Ni at 2.40 to 2.45 Å, 4 Zr (3 at 2.76 and 1 at 2.91 Å) and 2 Mg at 2.90 Å [icosahedron]", "Ni4": "6 Ni (3 at 2.41, 2 at 2.44 and 1 at 2.45 Å), 1 Mg at 2.79 Å and 5 Zr (2 at 2.79, 2 at 2.92 and 1 at 2.96 Å) [icosahedron]"}, "lowest_mixture_of_other_formulas": [{"formula": "MgZrNi4", "space_group": "F-43m", "share_of_atoms": 0.5, "formation_energy_eV_per_atom": -0.383, "structure_is_by_analogy": true}, {"formula": "ZrNi3", "space_group": "P6_3/mmc", "share_of_atoms": 0.333, "formation_energy_eV_per_atom": -0.441, "structure_is_from": "the Materials Project"}, {"formula": "ZrNi", "space_group": "Cmcm", "share_of_atoms": 0.167, "formation_energy_eV_per_atom": -0.456, "structure_is_from": "the Materials Project"}], "energy_above_that_mixture_meV_per_atom": 17}, "structure": {"cell": {"a": 4.845, "c": 23.833}, "sites": [["Mg", "3a", 0, 0, 0], ["Zr", "3a", 0, 0, 0.1225], ["Zr", "3a", 0, 0, 0.5074], ["Zr", "3a", 0, 0, 0.6341], ["Ni", "3a", 0, 0, 0.317], ["Ni", "3a", 0, 0, 0.8167], ["Ni", "9b", 0.165, 0.835, 0.4002], ["Ni", "9b", 0.1676, 0.8324, 0.899]], "relaxed_in": "r²SCAN", "before_relaxation": {"source": "a calculated one from the Alexandria database", "space_group": "R3m", "cell": {"a": 4.892, "c": 24.071}, "sites": [["Mg", "3a", 0, 0, 0], ["Zr", "3a", 0, 0, 0.1225], ["Zr", "3a", 0, 0, 0.5066], ["Zr", "3a", 0, 0, 0.6332], ["Ni", "3a", 0, 0, 0.3164], ["Ni", "3a", 0, 0, 0.8162], ["Ni", "9b", 0.1652, 0.8348, 0.3997], ["Ni", "9b", 0.1676, 0.8324, 0.8985]]}}, "notes_on_the_results": {"notes": ["The relaxed crystal is itself among the listed phases, one from Alexandria.", "No lower state came from starting with parallel or opposed spins."]}, "run_times": {"relaxation_and_ground_state": ["The learned potential PET-OMat, first guess at the structure, which DFT may not use (12 atoms): 12 s on 4 vCPUs (AMD EPYC).", "r²SCAN single point, 10 runs (12 atoms): from 15 s (242 k-points, light settings) to 44 s (242 k-points, spin-polarised, light settings) on 4 vCPUs (AMD EPYC), summing to 5.7 min.", "r²SCAN single point, 2 runs (12 atoms, 242 k-points, spin-polarised, light settings): 15 to 32 s each on 16 vCPUs (AMD EPYC).", "r²SCAN relaxation (12 atoms, 256 k-points, 5 steps): 14 s on 16 vCPUs (AMD EPYC).", "r²SCAN single point with band energies (12 atoms, 256 k-points, bands at 154 k-points): 15 s on 16 vCPUs (AMD EPYC).", "Together these used 44 vCPU-minutes."]}}